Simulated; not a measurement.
{"formula": "CaGe3", "space_group": "R-3m", "property": "relaxed structure and formation energy", "method": {"name": "r²SCAN", "program": "dft", "known_error": "On alloys and other crystals with few anions or none in our tests, it missed measured formation enthalpies by 0.05 eV per atom and volumes by 1.5% on average. Its competing phases and elements may have used any of our builds. Put on one zero, their energies agreed within 0.13 meV per atom in nine of ten, but about one magnetic run in fifty ended in another state."}, "notes": ["A learned potential took the relaxation's first steps, and DFT finished it. No distortion of lower symmetry was looked for, except any that an order of spins or orbitals brings, so the crystal may be unstable against one.", "The hull is built from a list of measured and predicted phases of these elements, in the same method. Most of those were relaxed by a learned potential and then loosely by DFT, which in a few left the potential's cell as it was.", "The states at the Fermi level are averaged over about 0.1 eV.", "A label such as Ca1 counts that element's sites, in the structure's order.", "The formation energy is relative to fcc Ca and diamond Ge."], "structure": {"cell": {"a": 6.276, "c": 22.027}, "sites": [["Ca", "3a", 0, 0, 0], ["Ca", "6c", 0, 0, 0.214], ["Ge", "9e", 0.5, 0, 0], ["Ge", "18h", 0.1388, 0.8612, 0.5582]], "relaxed_in": "r²SCAN", "before_relaxation": {"source": "a guess, made by putting other elements into a known structure and scaling its cell", "space_group": "R-3m", "cell": {"a": 6.402, "c": 22.525}, "sites": [["Ca", "3a", 0, 0, 0], ["Ca", "6c", 0, 0, 0.2168], ["Ge", "9e", 0.5, 0, 0], ["Ge", "18h", 0.1421, 0.8579, 0.5573]]}}, "values": {"formation_energy_eV_per_atom": -0.217, "energy_above_hull_meV_per_atom": 204, "cohesive_energy_eV_per_atom": 3.65, "band_gap_eV": 0.0, "states_at_fermi_level_per_eV_per_atom": 0.38, "unenhanced_sommerfeld_coefficient_mJ_per_K2_per_mol_of_atoms": 0.9, "density_g_per_cm3": 5.13, "volume_Å3_per_atom": 20.87, "magnetic_order": "none", "dimensions_of_bonding": 3, "is_polar": false, "nearest_neighbours_Å": {"Ge–Ge": 2.61, "Ca–Ge": 3.14}, "neighbours": {"Ca1": "12 Ge (6 at 3.14 and 6 at 3.19 Å) [cuboctahedron]", "Ca2": "12 Ge (3 at 3.14, 6 at 3.16 and 3 at 3.19 Å) [anticuboctahedron]", "Ge1": "8 Ge (4 at 2.92 and 4 at 3.14 Å) and 4 Ca (2 at 3.14 and 2 at 3.19 Å)", "Ge2": "6 Ge (2 at 2.61, 2 at 2.92 and 2 at 2.97 Å) and 4 Ca (1 at 3.14, 2 at 3.16 and 1 at 3.19 Å)"}, "lowest_mixture_of_other_formulas": [{"formula": "CaGe2", "space_group": "R-3m", "share_of_atoms": 0.75, "formation_energy_eV_per_atom": -0.56, "structure_is_from": "the Materials Project"}, {"formula": "Ge", "share_of_atoms": 0.25}], "energy_above_that_mixture_meV_per_atom": 204}, "measured": ["Measured on CaGe3 (I4/mmm): Sommerfeld coefficient 1.58 mJ/(K² mol of atoms) (from the heat capacity).", "Measured on CaGe3 (I4/mmm): band gap 0 eV (a metal, no gap)."], "notes_on_the_results": {"notes": ["Another structure of this formula, one from the Materials Project in space group I4/mmm, lies 38 meV per atom below the crystal. That structure has a formation energy of −0.254 eV per atom and 20.7 Å³ per atom, and is listed with 16 atoms in its primitive cell. On its own mesh of k-points, that structure's gap is zero in r²SCAN. The Materials Project or the COD lists a sample in that space group.", "No lower state came from starting with parallel or opposed spins."]}, "run_times": {"relaxation_and_ground_state": ["The learned potential PET-MAD, first guess at the structure, which DFT may not use (12 atoms): 10 s on 4 vCPUs (AMD EPYC).", "r²SCAN single point, 6 runs (12 atoms): from 11 s (49 k-points, spin-polarised) to 36 s (196 k-points, spin-polarised, light settings) on 4 vCPUs (Intel Xeon), summing to 2.4 min.", "r²SCAN single point, 4 runs (spin-polarised, light settings): from 16 s (24 atoms, 98 k-points) to 68 s (24 atoms, 100 k-points) on 16 vCPUs (Intel Xeon), summing to 2.5 min.", "r²SCAN relaxation (12 atoms, 196 k-points, 5 steps): 20 s on 16 vCPUs (Intel Xeon).", "r²SCAN single point with band energies (12 atoms, 196 k-points, bands at 112 k-points): 15 s on 16 vCPUs (Intel Xeon).", "Together these used 60 vCPU-minutes."]}}